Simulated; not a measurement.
{"step": "SiCl4* → SiCl3* + Cl*", "covered_by": "O*, 15 in the cell, or 12.1 a nm²", "face": "tetragonal WSi₂(112)", "about": "Part of a network of reactions for the thermal atomic layer deposition of WSi2 on itself. The slab was cut from the crystal at rev-vdW-DF2's lattice (a = 3.226, c = 7.858 Å), and is 8.4 Å thick, with its lowest 57% of atoms held and Si outermost. In rev-vdW-DF2 it had the lowest surface energy of 19 endings of 9 low-index faces that aren't polar, each in its smallest cell, at chemical potentials midway between those of the film's equilibria with its two neighbouring solids. In rev-vdW-DF2's tests of this slab with Cl, CO and an adatom, a finer k-mesh than the energies' moved an energy of adsorption by up to 0.005 eV (0.3%), a wider cell (where the site was the same) by 0.04 eV (2.4%), and more held layers by 0.09 eV (5.5%), where the percentages are of those energies' mean size. Its outer atoms shift off their symmetric places, in patterns that lie within 0.02 eV a cell of one another. The film is taken to be this form of the crystal, though it may grow in another, or be amorphous.", "method": "Plane-wave PAW DFT in our DFT code. rev-vdW-DF2 made the structures and vibrations, from starts that learned potentials proposed, and r²SCAN+rVV10, optB88-vdW and RPBE are single points on those structures. optB88-vdW is close kin to rev-vdW-DF2, so their agreement shows little. RPBE has no dispersion, so it binds large fragments too weakly, to the slab and to each other. A star marks what is adsorbed. Energies are electronic, with no zero-point energy unless they say so. PET-MAD ran with D3 dispersion. The slab is W24Si60, with its lowest 48 atoms held, in a cell of 1.24 nm² by 27.5 Å, with a dipole correction. Its k-mesh is 2×2 shifted for structures and 3×3 for energies, which are extrapolated from a Gaussian smearing of 0.2 eV. Each energy had a search for lower electronic states. rev-vdW-DF2's also tested for a magnet, and the other methods have spin only where it found one. In a bond or a structure the slab's atoms are marked (s) and the layer's (l), and z is from the slab's highest atom under the layer alone. Atoms count as bonded within 1.22 times the sum of their covalent radii plus 0.1 Å, and hollows of different stacking aren't told apart. Wavenumbers are with the slab held still, so by the reduced mass the stretch of a bond to one of its atoms is too low, by up to about half where that atom is much the lighter. The layer is held still too, so the stretch of a heavy atom's bond to one of its light atoms can be several times too low. The layer's copies are spectators, and whatever the equation names is added to them. Every structure has that same count, which stay whole on the slab but are arranged anew, and its energy is taken against the layer alone, as its own search arranged it, which needn't be the lowest way. What is added can squeeze the spectators into the rest of a small cell, which can cost more than on a wide face at this coverage. Only a metal atom that is added, bare or in a complex, may bond to spectators, and not if one of its ligands is their like. Any other bond to one counts as another species, and so as another step. Whether such a layer would form, or last at a process's temperature, isn't tested here. Each reactant and product is at its lowest found, in a cell of its own with the whole layer. But SiCl4* was sought by landing the free molecule, so a lower form may lie behind a barrier. A path may pass through such a form, and the values still count from the given one.", "the_layer_alone_in_rev-vdW-DF2": {"copies_by_their_bonds": {"O to 2 Si": 9, "O to 2 Si and 1 W": 6}, "copies_under_a_slab_atom": 3, "it_rebuilds_the_face": "It moves atoms of the slab by up to about 1.4 Å."}, "search": "The learned potential PET-MAD began 18 scans and 40 guesses with the bonds half made, tried tops in 96 further arrangements of the spectators, and refined the lowest. DFT tried 2 of its lowest paths, and a lower one may exist. Moves between sites, of the spectators too, are taken to be faster than the step.", "known_errors": ["Against 15 barriers of small molecules on Ru, Rh, Ir and NiAl, derived from measurements (three are those of functionals that match molecular beams, one of them RPBE), the mean absolute error was 0.41 eV (46% of the mean size) in rev-vdW-DF2, 0.50 (55%) in r²SCAN+rVV10, 0.35 (39%) in optB88-vdW and 0.16 (18%) in RPBE. On average rev-vdW-DF2 put the 7 from the gas 0.56 eV (77%) too low, the 5 splittings on the surface 0.29 eV (31%) too low and the 3 recombinations 0.28 eV (22%) too high. In rev-vdW-DF2, 29 differences between them of over 0.2 eV (0.87 on average) were 58% off, and 86% had the right sign. So rev-vdW-DF2 missed our pass mark (0.2 eV and 25%, with differences under 50% off and 85% right in sign). RPBE met it. Trends between faces are barely tested. No measured case had a halogen, a precursor or a large ligand, or was on Mo or a silicide.", "That check is of clean faces. Among spectators only two values were checked, water's binding among O on Ru and CO's barrier to burning among O on Rh (with 0.44 of a layer, against the measured 0.5), and the mean absolute error was 0.18 eV (20% of the mean size) in rev-vdW-DF2, 0.33 (37%) in r²SCAN+rVV10, 0.18 (21%) in optB88-vdW and 0.27 (30%) in RPBE. These are too few for a pass.", "A lower arrangement may exist. A fragment that is no step's reactant has seldom had such a start.", "Of 161 random states and tops on covered faces, a search twice as long from another seed found one lower by over 0.1 eV for 29 (18%), by 1.12 eV at most, and only a higher one for 25. It found one for 1 of the 2 that had none.", "In 14 random cases with no spin in the narrower cells, VASP's r²SCAN+rVV10 gave the saddles' heights over their two ends within 0.008 eV of this program's on average (1.0% of their mean size), and 0.04 eV at worst."], "outcome": "The top is a saddle that was converged on DFT's forces, with a negative curvature along its mode. DFT relaxations from its two sides gave the structures before and after it. Those could stop at 0.05 eV/Å, so either may be a shelf and no true minimum.", "top_above_the_reactants_eV": {"covered": {"r²SCAN+rVV10": 2.12, "optB88-vdW": 1.97, "RPBE": 2.36}, "clean": {"rev-vdW-DF2": 0.43, "r²SCAN+rVV10": 0.55, "optB88-vdW": 0.43, "RPBE": 0.76}}, "top_above_the_free_molecule_eV": {"covered": {"r²SCAN+rVV10": 1.58, "optB88-vdW": 1.33, "RPBE": 2.62, "signs": "agree"}, "clean": {"rev-vdW-DF2": 0.02, "r²SCAN+rVV10": 0.12, "optB88-vdW": -0.08, "RPBE": 0.99}}, "rates": {"about": "By transition-state theory, at kT/h over the highest in free energy of the top and the two sides, with no tunnelling, diffusion or count of equivalent paths. Where two fragments meet, a constant is per site, and is to be multiplied by both coverages. The adsorbate's atoms vibrate harmonically on a rigid slab, with imaginary modes and those under 50 cm⁻¹ raised to that, which understates the entropy of what is loosely bound. They leave out the layer's own vibrations and the entropy of its arrangements. The products apart have no energy here, so no rise to them is counted.", "°C": [200, 300, 400], "forward": {"rev-vdW-DF2_zero_point_change_to_the_top_eV": -0.04, "rev-vdW-DF2_prefactor_over_the_top_at_300_°C_per_s": "5.0e+12", "log10_rate_constant_per_s": {"rev-vdW-DF2": [-9.1, -5.2, -2.5], "r²SCAN+rVV10": [-9.5, -5.6, -2.8], "optB88-vdW": [-7.9, -4.3, -1.7], "RPBE": [-12.0, -7.7, -4.6], "range": [4.1, 3.4, 2.9], "range_without_RPBE": [1.6, 1.3, 1.1]}}, "from_the_gas": {"about": "Of an ideal gas that is trapped at every collision, and then either leaves or takes this step, on 15 sites a nm². It assumes a free way to where the path begins, which may be a ready hole in the layer, so the real chance may be orders of magnitude lower.", "collisions_per_site_and_s_at_10_Pa": [6200.0, 5600.0, 5200.0], "log10_chance_per_collision_if_the_way_in_is_free": {"rev-vdW-DF2": [-20.5, -17.3, -15.0], "r²SCAN+rVV10": [-20.2, -17.1, -14.9], "optB88-vdW": [-17.6, -14.9, -13.0], "RPBE": [-31.3, -26.2, -22.7], "range": [13.7, 11.3, 9.7], "range_without_RPBE": [2.9, 2.4, 2.0]}}}, "in_rev-vdW-DF2": {"apart": {"SiCl4*": "no bond to the slab", "Cl*": "Cl to 1 Si"}, "along_the_path": {"before": {"eV_against_the_top_on_the_structures_mesh": -1.36, "parting_Cl1–Si2_Å": 2.04, "bonded": "no bond to the slab"}, "top": {"eV_against_the_top_on_the_structures_mesh": 0.0, "parting_Cl1–Si2_Å": 2.8, "bonded": "Cl to 1 Si"}, "after": {"eV_against_the_top_on_the_structures_mesh": -0.08, "parting_Cl1–Si2_Å": 3.8, "bonded": "Cl to 1 Si"}}, "at_the_top": {"bonds_to_the_slab_Å": {"Cl1–Si(s)": [2.17]}, "own_bonds_Å": {"Si2–Cl3": 2.06, "Si2–Cl4": 2.05, "Si2–Cl5": 2.09}, "bader_charge_e": -0.55, "bader_charges_e": {"Cl1": -0.68, "Si2": 2.2, "Cl3": -0.68, "Cl4": -0.69, "Cl5": -0.69}, "work_function_eV": {"the_layer_alone": 5.66, "with_it": 5.52}, "moment_of_the_cell_μB": 0.8, "wavenumbers_cm-1": "41i 14 26 35 47 64 118 134 152 156 210 234 389 521 558", "to_the_nearest_spectators_Å": ["Cl1–O(l) 2.88", "Cl1–O(l) 2.97", "Cl1–O(l) 3.18"], "structure_Å": "Cl1 0.00 0.00 2.05; Si2 1.29 1.94 3.60; Cl3 3.30 2.18 4.01; Cl4 0.19 1.92 5.34; Cl5 0.67 3.58 2.46; Si(s) -1.04 0.17 0.14; O(l) -2.56 0.39 0.81; O(l) -1.15 -1.55 -0.21; O(l) 1.29 -2.55 0.63"}}, "notes": ["On the clean face, the saddle's mode hardly changes the reacting Cl–Si distance, so it's mainly another motion, such as a turn, a slide or an approach to the slab.", "The two faces' tops are bound in unlike ways, so their difference includes a change of path.", "In RPBE the reactant lies above the free molecule at this structure, so barriers and rates from that state mean little there."], "doubts": ["Some of these results are doubtful; see the notes after them."], "notes_on_the_results": {"doubts": ["SiCl4*, with the layer, moves an atom of the slab by about 1.43 Å, so it doesn't simply lie on the face as that was cut.", "Cl*, with the layer, moves an atom of the slab by about 2.02 Å, so it doesn't simply lie on the face as that was cut.", "The top, with the layer, moves an atom of the slab by about 1.76 Å, so it doesn't simply lie on the face as that was cut.", "Past the top one product has yet to bond to the surface. DFT didn't follow the rest of the way, so the barrier may be too low."]}, "run_times": ["a search for a fragment's layers with the learned potential PET-MAD (113 atoms): 4,256 s on 16 vCPUs (AMD EPYC).", "anneals by molecular dynamics, and relaxations with a learned potential, and not DFT (99 atoms): 131 s on one shared H100.", "relaxations with a learned potential, and not DFT (99 atoms): 2 s on one shared H100.", "rev-vdW-DF2 relaxation of a slab in our DFT code, 3 runs (99 atoms): 96 to 168 s each on 16 vCPUs (AMD EPYC, Intel Xeon).", "rev-vdW-DF2 single point on a slab in our DFT code, with a search for lower electronic states, 4 runs (99 to 104 atoms): 46 to 852 s each on 16 vCPUs (AMD EPYC, Intel Xeon).", "a search for a fragment's poses with the learned potential PET-MAD (89 atoms): 364 s on 16 vCPUs (AMD EPYC).", "a search for a step's saddles with the learned potential PET-MAD, 2 runs (89 to 104 atoms): 1,488 to 1,589 s each on 16 vCPUs (AMD EPYC).", "a search for a fragment's poses among spectators with the learned potential PET-MAD (104 atoms): 933 s on 16 vCPUs (Intel Xeon).", "rev-vdW-DF2 search for a saddle and its ends in our DFT code, with the learned potential PET-MAD choosing the steps, 2 runs (104 atoms): 5,736 to 6,787 s each on 16 vCPUs (Intel Xeon).", "r²SCAN+rVV10 single point on a slab in our DFT code, with a search for lower electronic states (99 atoms): 189 s on 16 vCPUs (Intel Xeon).", "optB88-vdW single point on a slab in our DFT code, with a search for lower electronic states (99 atoms): 38 s on 16 vCPUs (AMD EPYC).", "RPBE single point on a slab in our DFT code, with a search for lower electronic states (99 atoms): 38 s on 16 vCPUs (AMD EPYC).", "r²SCAN+rVV10 single point on a slab in our DFT code, with a search for lower electronic states, 2 runs (104 atoms): 487 to 518 s each on 32 vCPUs (AMD EPYC).", "optB88-vdW single point on a slab in our DFT code, with a search for lower electronic states, 2 runs (104 atoms): 141 to 409 s each on 32 vCPUs (AMD EPYC, Intel Xeon).", "RPBE single point on a slab in our DFT code, with a search for lower electronic states, 2 runs (104 atoms): 112 to 264 s each on 32 vCPUs (AMD EPYC, Intel Xeon).", "rev-vdW-DF2 force constants of an adsorbate by finite differences in our DFT code, 2 runs (104 atoms): 597 to 2,300 s each on 16 vCPUs (Intel Xeon).", "rev-vdW-DF2 single point on a slab in our DFT code, with a search for lower electronic states (104 atoms): 235 s on 32 vCPUs (AMD EPYC)."]}